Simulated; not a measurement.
{"material": "amorphous SiO₂/largely crystalline HfO₂ with an oxide layer of 50% Gd and 50% Ti", "family": "dipole layers between amorphous silica and largely crystalline hafnia", "design": {"dopant": "Gd", "codopant": "Ti", "share": 50}, "added_cations_1e14_per_cm2": {"Gd": 3.63, "Ti": 3.63}, "method": "Learned potentials made this structure. NEP89 quenched the two films, and PET-MAD relaxed them, and then, with every mass set to 25 u, melted the middle of the stack at 5000 K, held it at 3200 K for 4.5 ps, cooled it to 1400 K in 9 ps and then to 100 K, and relaxed it. r²SCAN in VASP at 420 eV (PAW, Γ point, dipole correction) then relaxed it for up to 12 steps, towards 0.12 eV/Å. Atoms tagged 0 stayed where the potentials put them, and those tagged 2 moved as one body. A threshold shift is the vacuum step of a blank, which is the same stack with a layer of HfO₂, less this stack's. The learned potential is poor for open 4f shells, so it melted Y in place of Gd, and only the DFT relaxation tells the two apart. There Gd is trivalent, with its 4f electrons held in the core, so their levels are left out of the gap. Our DFT code has no PAW file of Eu, Gd or Yb with 4f in the core, so VASP calculated these cells. The undoped ones are our DFT code's.", "check_against_measurements": "This method missed its check: for six elements, differences between mean shifts were 0.32 V off, where 0.25 was allowed and predicting no change gives 0.44. That supports a large change's direction, and not its size. The other quantities are unchecked. Measured with Gd alone, in other stacks: about −0.35 V from a cap of unknown dose, though +0.11 V without the gate's silicon overlayer (Caraveo-Frescas et al., Applied Physics Letters, 2012). Measured with Ti alone, in other stacks: about +0.25 V for 1 nm of its oxide (Maeng et al., Applied Physics Letters 96, 082905, 2010).", "limits": "There is no silicon channel, gate metal or fixed charge, and the layer was put at the interface by hand. The potentials have no explicit long-range electrostatics. PET-MAD's energies favour large dipoles more than r²SCAN's do, so it probably exaggerates differences between layers. The slab's free faces can set its gap. The melt's height is fixed by an assumed volume for each oxide, which the added thickness mostly repeats.", "note": "This is one small glass. Its step scatters from glass to glass by 0.6 to 1.2 V, depending on the layer, so only the mean of many is a prediction. A state's shares are of its weight inside VASP's PAW spheres, and another division would give other shares.", "zero_of_the_shifts": "The blank only adds HfO₂ to HfO₂, which should shift nothing, yet its vacuum step lies 0.26 ± 0.05 V from that of the stack with no layer, for an unknown cause. So the zero of these shifts is unsure by about that much, and those from the blank were mostly more negative than the measured ones.", "threshold_shift_of_all_cells_V": {"mean": -0.309, "standard_error": 0.072, "cells": 126, "mean_from_the_stack_with_no_layer": -0.04}, "r2SCAN": {"vacuum_step_hafnia_less_silica_eV": -1.243, "slab_gap_eV": 3.13, "highest_filled_state_shares": {"O": 0.95, "Si": 0.0, "Hf": 0.05, "Ti": 0.0, "Gd": 0.0}, "lowest_empty_state_shares": {"O": 0.1, "Si": 0.0, "Hf": 0.01, "Ti": 0.86, "Gd": 0.02}, "threshold_shift_V": -0.18, "largest_force_left_eV_per_angstrom": 0.12, "dopants": {"Gd": {"effective_coordination_number": 5.91, "oxygen_bond_angstrom": 2.321, "share_of_its_oxygens_on_Si": 0.39, "share_of_its_oxygens_on_Hf": 0.57}, "Ti": {"effective_coordination_number": 4.41, "oxygen_bond_angstrom": 1.901, "share_of_its_oxygens_on_Si": 0.47, "share_of_its_oxygens_on_Hf": 0.33}}, "Si_O_Si_bridges": 42, "oxygens_on_one_Si": 12, "O_O_bonds": 0}, "structure_from_the_learned_potentials": {"cell_angstrom": [10.5, 10.5, 29.0], "elements": "O O Si O O O O O O Si Si O Si Si Si O O O Si O O O Si O O O Si Si O O Si O O O Si O Si O O Si O O O O O Si O Si O Si Si O O Si Si Si O O O O O Si O O O O Si Si O O O O Hf Hf O Hf O O Hf O Hf O O Hf Hf O Hf O Hf O O O O O O Hf O O O O O Hf O Hf O O Hf Hf O O Hf O O O O O O O O O Hf O O O O Hf O O Hf Hf Hf O O Hf O Hf Hf O O O O O Hf O Ti Gd O O Ti O O O Gd O O Ti O O Gd O O Ti O O Gd O", "tags": "1000010001111101010001000001111010010001110111011001110010010001001010101112121211112221212222111111221111212121222121221211221211112222222211221111111111111111111111", "positions_angstrom": [[5.114, 4.546, 10.171], [2.27, 1.735, 8.464], [4.449, 5.534, 6.266], [8.019, 7.15, 5.274], [8.524, 3.012, 6.498], [9.938, 5.25, 10.419], [5.318, 6.712, 5.525], [0.569, 9.319, 8.714], [6.514, 10.289, 7.764], [2.993, 0.821, 9.642], [0.799, 7.143, 12.449], [5.978, 8.531, 9.897], [8.802, 8.67, 13.161], [2.234, 6.918, 14.916], [6.81, 8.898, 8.581], [6.028, 10.106, 15.04], [5.598, 1.404, 5.901], [8.338, 9.061, 9.192], [6.651, 0.181, 6.166], [6.735, 7.722, 7.472], [9.37, 0.597, 7.917], [4.325, 1.237, 13.244], [8.494, 4.187, 7.611], [1.124, 5.967, 8.389], [9.398, 8.479, 6.965], [2.342, 7.92, 7.243], [1.857, 1.486, 6.876], [9.371, 3.737, 10.253], [4.423, 0.917, 10.459], [0.138, 5.899, 13.227], [7.494, 3.803, 12.455], [7.057, 4.287, 8.311], [6.504, 0.864, 12.328], [2.818, 5.676, 6.172], [5.484, 4.293, 8.656], [8.702, 7.575, 14.416], [4.62, 2.615, 6.399], [8.17, 0.663, 5.729], [8.886, 5.684, 7.195], [6.019, 8.242, 11.506], [2.019, 7.602, 13.459], [5.544, 6.705, 11.725], [1.88, 10.378, 6.644], [4.915, 9.315, 12.077], [10.198, 2.604, 11.083], [0.998, 5.519, 9.989], [4.791, 5.529, 7.862], [1.318, 2.73, 11.31], [7.474, 8.485, 12.21], [1.972, 9.331, 7.878], [1.638, 6.504, 6.923], [7.892, 3.574, 10.886], [8.934, 10.15, 13.885], [4.975, 5.178, 11.656], [9.27, 1.555, 6.594], [6.573, 7.714, 5.852], [1.414, 6.75, 10.976], [0.367, 1.914, 6.317], [4.869, 4.063, 5.666], [5.921, 4.127, 12.518], [4.868, 2.918, 8.0], [9.285, 6.987, 6.312], [3.149, 9.836, 8.87], [3.564, 4.941, 12.321], [9.59, 3.572, 8.639], [6.321, 9.27, 5.379], [4.971, 0.452, 11.937], [9.541, 9.507, 8.221], [2.006, 1.321, 10.856], [3.066, 2.214, 6.079], [1.718, 4.068, 10.398], [0.346, 6.641, 5.921], [4.968, 4.532, 19.481], [8.497, 4.406, 19.596], [10.14, 0.516, 19.954], [3.186, 0.794, 22.189], [8.305, 0.498, 18.124], [8.435, 9.886, 21.71], [4.865, 9.904, 19.574], [6.684, 7.481, 23.724], [10.107, 1.765, 18.202], [6.698, 0.546, 20.084], [8.47, 5.901, 18.176], [6.739, 1.884, 18.48], [10.185, 6.042, 22.2], [3.181, 4.668, 23.674], [8.439, 3.377, 23.297], [10.176, 8.335, 12.328], [4.937, 8.629, 23.294], [6.656, 8.537, 19.751], [1.437, 7.158, 21.908], [4.934, 1.913, 21.904], [4.936, 7.16, 21.906], [3.183, 9.918, 23.657], [8.496, 8.398, 17.783], [8.429, 9.64, 19.639], [10.194, 3.233, 19.812], [9.983, 1.146, 16.147], [5.488, 2.98, 14.809], [10.087, 8.467, 19.909], [10.184, 7.48, 23.723], [3.186, 6.041, 22.2], [1.445, 0.674, 18.132], [1.478, 4.322, 19.585], [5.218, 8.745, 17.585], [6.668, 3.291, 19.915], [6.685, 6.044, 22.197], [2.997, 1.821, 17.563], [10.189, 2.228, 23.717], [1.095, 3.159, 17.778], [8.436, 8.632, 23.295], [5.767, 3.533, 17.55], [8.44, 4.636, 21.717], [1.44, 1.912, 21.898], [1.431, 9.884, 21.71], [3.325, 3.31, 19.05], [6.688, 9.924, 23.666], [3.309, 8.6, 19.618], [4.941, 9.885, 21.711], [10.19, 4.67, 23.675], [1.492, 9.732, 19.583], [3.186, 2.224, 23.724], [6.721, 5.827, 20.036], [0.86, 6.626, 15.781], [4.931, 4.634, 21.718], [4.935, 3.377, 23.299], [4.911, 1.01, 18.229], [6.686, 4.671, 23.668], [10.204, 7.138, 18.426], [6.784, 7.092, 18.406], [1.315, 4.517, 16.193], [10.259, 5.782, 20.027], [8.434, 7.161, 21.906], [10.187, 0.793, 22.19], [6.685, 2.23, 23.72], [1.436, 8.628, 23.295], [6.685, 0.795, 22.192], [3.188, 7.478, 23.726], [10.185, 9.922, 23.665], [8.437, 1.912, 21.904], [3.162, 0.52, 20.103], [1.354, 5.645, 18.023], [1.438, 3.377, 23.296], [1.436, 4.633, 21.715], [6.222, 1.351, 14.126], [9.997, 2.027, 14.162], [3.354, 7.842, 15.729], [3.469, 0.192, 16.281], [4.534, 9.39, 15.964], [1.265, 8.366, 18.055], [7.276, 1.664, 15.909], [2.67, 2.929, 15.887], [3.512, 3.395, 13.815], [1.457, 2.749, 12.94], [8.261, 5.14, 12.928], [6.812, 3.511, 16.02], [5.084, 6.035, 18.08], [3.188, 5.676, 20.021], [8.342, 10.102, 16.038], [8.43, 3.08, 17.97], [7.707, 4.974, 15.545], [9.153, 5.717, 14.356], [7.91, 2.619, 13.515], [2.809, 5.36, 14.997], [3.151, 7.146, 18.082], [10.229, 4.045, 15.125]]}, "structure_after_r2SCAN": {"cell_angstrom": [10.5, 10.5, 29.0], "elements": "O O Si O O O O O O Si Si O Si Si Si O O O Si O O O Si O O O Si Si O O Si O O O Si O Si O O Si O O O O O Si O Si O Si Si O O Si Si Si O O O O O Si O O O O Si Si O O O O Hf Hf O Hf O O Hf O Hf O O Hf Hf O Hf O Hf O O O O O O Hf O O O O O Hf O Hf O O Hf Hf O O Hf O O O O O O O O O Hf O O O O Hf O O Hf Hf Hf O O Hf O Hf Hf O O O O O Hf O Ti Gd O O Ti O O O Gd O O Ti O O Gd O O Ti O O Gd O", "tags": "1000010001111101010001000001111010010001110111011001110010010001001010101112121211112221212222111111221111212121222121221211221211112222222211221111111111111111111111", "positions_angstrom": [[5.129, 4.563, 10.165], [2.27, 1.735, 8.464], [4.449, 5.534, 6.266], [8.019, 7.15, 5.274], [8.524, 3.012, 6.498], [9.986, 5.273, 10.41], [5.318, 6.712, 5.525], [0.569, 9.319, 8.714], [6.514, 10.289, 7.764], [3.002, 0.821, 9.621], [0.794, 7.266, 12.269], [5.908, 8.602, 9.851], [8.843, 8.823, 12.929], [2.126, 7.091, 14.768], [6.81, 8.898, 8.581], [6.126, 10.142, 14.824], [5.598, 1.404, 5.901], [8.336, 9.05, 9.192], [6.651, 0.181, 6.166], [6.735, 7.722, 7.472], [9.37, 0.597, 7.917], [4.382, 1.346, 13.156], [8.494, 4.187, 7.611], [1.124, 5.967, 8.389], [9.398, 8.479, 6.965], [2.342, 7.92, 7.243], [1.857, 1.486, 6.876], [9.38, 3.778, 10.253], [4.441, 0.993, 10.392], [0.171, 6.012, 13.063], [7.488, 4.023, 12.442], [7.057, 4.287, 8.311], [6.559, 0.999, 12.201], [2.818, 5.676, 6.172], [5.484, 4.293, 8.656], [8.804, 7.831, 14.272], [4.62, 2.615, 6.399], [8.17, 0.663, 5.729], [8.886, 5.684, 7.195], [5.996, 8.346, 11.453], [1.913, 7.823, 13.333], [5.545, 6.816, 11.672], [1.88, 10.378, 6.644], [4.921, 9.428, 12.046], [10.218, 2.651, 11.101], [1.04, 5.531, 9.962], [4.791, 5.529, 7.862], [1.36, 2.751, 11.248], [7.466, 8.604, 12.085], [1.972, 9.331, 7.878], [1.638, 6.504, 6.923], [7.905, 3.68, 10.901], [9.029, 10.334, 13.564], [4.953, 5.315, 11.589], [9.27, 1.555, 6.594], [6.573, 7.714, 5.852], [1.482, 6.81, 10.862], [0.367, 1.914, 6.317], [4.869, 4.063, 5.666], [5.898, 4.312, 12.517], [4.868, 2.918, 8.0], [9.285, 6.987, 6.312], [3.149, 9.836, 8.87], [3.524, 5.125, 12.206], [9.59, 3.572, 8.639], [6.321, 9.27, 5.379], [5.022, 0.559, 11.862], [9.541, 9.507, 8.221], [1.993, 1.305, 10.824], [3.066, 2.214, 6.079], [1.752, 4.069, 10.324], [0.346, 6.641, 5.921], [5.169, 4.56, 19.163], [8.677, 4.421, 19.282], [10.316, 0.541, 19.646], [3.376, 0.825, 21.842], [8.492, 0.527, 17.848], [8.625, 9.916, 21.364], [5.022, 9.957, 19.244], [6.874, 7.512, 23.377], [10.266, 1.787, 17.916], [6.865, 0.561, 19.75], [8.697, 5.922, 17.89], [6.914, 1.892, 18.164], [10.375, 6.072, 21.854], [3.371, 4.698, 23.327], [8.628, 3.408, 22.95], [10.144, 8.405, 12.03], [5.126, 8.659, 22.948], [6.83, 8.566, 19.373], [1.626, 7.188, 21.561], [5.124, 1.943, 21.557], [5.126, 7.191, 21.559], [3.373, 9.949, 23.31], [8.676, 8.41, 17.457], [8.606, 9.643, 19.322], [10.342, 3.259, 19.518], [10.114, 1.208, 15.886], [5.593, 3.05, 14.736], [10.26, 8.495, 19.557], [10.374, 7.511, 23.376], [3.375, 6.072, 21.854], [1.596, 0.734, 17.836], [1.635, 4.38, 19.288], [5.226, 8.847, 17.306], [6.865, 3.308, 19.602], [6.874, 6.075, 21.851], [3.142, 1.895, 17.326], [10.379, 2.258, 23.37], [1.221, 3.211, 17.525], [8.625, 8.662, 22.948], [5.955, 3.622, 17.314], [8.63, 4.667, 21.371], [1.629, 1.942, 21.552], [1.621, 9.914, 21.363], [3.496, 3.381, 18.761], [6.878, 9.954, 23.32], [3.463, 8.67, 19.377], [5.131, 9.915, 21.364], [10.38, 4.7, 23.328], [1.654, 9.773, 19.264], [3.375, 2.255, 23.377], [6.926, 5.848, 19.711], [0.708, 6.761, 15.618], [5.121, 4.664, 21.371], [5.125, 3.408, 22.952], [5.077, 1.09, 17.928], [6.876, 4.701, 23.322], [10.412, 7.176, 18.058], [7.012, 7.08, 18.089], [1.362, 4.575, 15.975], [10.477, 5.815, 19.695], [8.624, 7.191, 21.559], [10.377, 0.823, 21.844], [6.875, 2.261, 23.373], [1.626, 8.658, 22.948], [6.875, 0.826, 21.845], [3.378, 7.508, 23.38], [10.375, 9.952, 23.319], [8.627, 1.942, 21.557], [3.336, 0.593, 19.749], [1.549, 5.698, 17.722], [1.628, 3.407, 22.95], [1.626, 4.663, 21.368], [6.294, 1.445, 14.033], [10.053, 2.093, 13.901], [3.299, 7.987, 15.518], [3.584, 0.363, 15.968], [4.578, 9.482, 15.679], [1.46, 8.429, 17.759], [7.36, 1.678, 15.759], [2.817, 3.103, 15.72], [3.642, 3.521, 13.683], [1.556, 2.825, 12.859], [8.253, 5.378, 12.847], [7.041, 3.614, 15.832], [5.314, 6.077, 17.774], [3.383, 5.716, 19.706], [8.493, 10.075, 15.759], [8.584, 3.128, 17.628], [7.773, 5.206, 15.416], [9.246, 5.906, 14.27], [7.904, 2.845, 13.51], [2.728, 5.548, 14.808], [3.375, 7.201, 17.818], [10.238, 4.17, 14.939]]}, "run_times": ["melt and quench of 2 cells with the learned potential PET-MAD, 64 runs (166 atoms): 3,699 to 5,642 s each on 4 vCPUs (AMD EPYC).", "r²SCAN relaxation in VASP, 128 runs (166 atoms): 1,316 to 18,866 s each on 16 vCPUs (AMD EPYC, Intel Xeon).", "HSE06 single point in VASP, 4 runs (166 atoms): 1,279 to 2,992 s each on 16 vCPUs (AMD EPYC, Intel Xeon)."]}